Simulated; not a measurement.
{"formula": "WB", "space_group": "I4_1/amd", "property": "the elastic constants, and the bulk, shear and Young's moduli, in a hybrid", "method": {"name": "small strains in a hybrid, starting from the crystal as relaxed in r²SCANh", "program": "dft", "run_in": "r²SCANh", "as_run": ["The DFT code strained the relaxed crystal in r²SCANh. Its stresses are corrected for a coarse k-mesh by runs of r²SCAN. r²SCAN has next to no gap there, so a second coarse mesh checks that correction. With unscreened exchange a metal's shear constants may be further off."], "in_general": "The crystal is strained slightly along each independent direction, in the hybrid that relaxed it and its own magnetic order. Each cell's atoms are relaxed on a coarse k-mesh, and r²SCAN's change of stress on a fine one corrects for that, except in a magnetic or correlated insulator, or where a strain nearly closes r²SCAN's gap. The moduli are Hill's means at 0 K. The DFT code relaxes the crystal and each strained cell's atoms, and gives the stresses. Our own scripts combine them and fit the constants.", "caveats": ["Those differ slightly, which adds to the error of any difference between the runs, and can by itself fail a check."]}, "caution": "Some of these results are doubtful; see the notes after them.", "structure": {"origin_choice": 2, "cell": {"a": 3.121, "c": 16.885}, "sites": [["W", "8e", 0, 0.25, 0.0718], ["B", "8e", 0, 0.25, 0.2187]], "relaxed_in": "r²SCANh", "starting_structure": "a measured one from the Crystallography Open Database"}, "values": {"bulk_modulus_in_GPa": 372, "shear_modulus_in_GPa": 232, "Young's_modulus_in_GPa": 576}, "notes_on_the_results": {"notes": ["The DFT code strained the relaxed crystal in r²SCANh. Its stresses are corrected for a coarse k-mesh by runs of r²SCAN. r²SCAN has next to no gap there, so a second coarse mesh checks that correction. With unscreened exchange a metal's shear constants may be further off.", "Elastic constants in GPa (atoms relaxed under strains of about 2%, x along a and y in the plane of a and b): C₁₁ = 624, C₁₂ = 245, C₁₃ = 242, C₃₃ = 641, C₄₄ = 252, C₆₆ = 282.", "A polycrystal, by Hill's mean: bulk modulus 372 GPa, shear modulus 232 GPa, Young's modulus 576 GPa, Poisson's ratio 0.24.", "With 243 k-points on the coarse mesh in place of 144, the bulk and shear moduli are 372 and 230 GPa, and single strains' stiffnesses move by up to 4%.", "Held at r²SCANh's lattice and not its own, and with its atoms relaxed, r²SCAN gives a bulk modulus of 371 GPa and a shear modulus of 225 GPa."], "on_the_method": {"caveats": ["With 243 k-points on the coarse mesh in place of 144, the bulk and shear moduli are 372 and 230 GPa, and single strains' stiffnesses move by up to 4%."]}}, "run_times": {"this_calculation": ["r²SCAN relaxation in a fixed cell for the elastic constants, 5 runs (8 atoms, 22×22×22 k-mesh): from 34 s (4 steps) to 2.8 min (5 steps) on 16 vCPUs, summing to 9.9 min.", "r²SCANh relaxation in a fixed cell for the elastic constants, 4 runs (8 atoms, 144 k-points): from 2.4 min (5 steps) to 77 min (4 steps) on 16 vCPUs, summing to 3.2 h.", "r²SCAN single point for the elastic constants, 8 runs (8 atoms): from 6 s (144 k-points) to 8 s (243 k-points) on 4 vCPUs (Intel Xeon), summing to 51 s.", "r²SCAN single point for the elastic constants, 4 runs (8 atoms, 22×22×22 k-mesh): 15 to 30 s each on 16 vCPUs (AMD EPYC), summing to 94 s.", "r²SCANh single point for the elastic constants, 4 runs (8 atoms, 243 k-points): 24 to 56 s each on 16 vCPUs, summing to 2.7 min.", "Together these used 55 vCPU-hours."]}}